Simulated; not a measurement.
{"formula": "Nb3NiC", "space_group": "Cmcm", "property": "electric field gradients and quadrupole couplings", "method": {"name": "r²SCAN", "program": "our DFT code", "known_error": "In our tests on 74 crystals, 83 quadrupole couplings of various elements lay typically 10% from the measured ones, and within 25% four times in five, though small ones can be far off."}, "notes": ["The gradients are for atoms at rest. Vzz is the tensor's principal value of largest size. A coupling is the size of eQVzz/h, for the isotope's tabulated quadrupole moment Q (Stone, IAEA, INDC(NDS)-0833, 2021). A site's number counts its element's sites in the structure's order.", "The gradient at Ni is less sure than the known error says. In our repeats of gradients over 0.3 × 10²¹ V/m² that passed our other checks, our DFT code's and VASP's sizes differed by over a quarter at 17 of 48 sites of Ni and 12 of 44 of Ir, against 4% of all others."], "caution": "Some of these results are doubtful; see the notes after them.", "structure": {"cell": {"a": 3.216, "b": 10.44, "c": 8.436}, "sites": [["Nb", "4c", 0, 0.0593, 0.25], ["Nb", "8f", 0, 0.3665, 0.057], ["Ni", "4c", 0, 0.7471, 0.25], ["C", "4a", 0, 0, 0]], "relaxed_in": "r²SCAN", "starting_structure": "a calculated one from the Alexandria database"}, "values": {"sites": {"Nb1": {"Vzz_1e21_V_per_m2": -11.3, "asymmetry": 0.21, "Vzz_axis": "along c", "isotope": "93Nb", "quadrupole_coupling_size_MHz": 87.1, "highest_NQR_line_MHz": 14.5}, "Nb2": {"Vzz_1e21_V_per_m2": 6.47, "asymmetry": 0.2, "Vzz_axis": "at 90° to its shortest bond (to C)", "isotope": "93Nb", "quadrupole_coupling_size_MHz": 50.0, "highest_NQR_line_MHz": 8.31}, "Ni": {"Vzz_1e21_V_per_m2": -6.76, "asymmetry": 0.08, "isotope": "61Ni", "quadrupole_coupling_size_MHz": 26.5, "highest_NQR_line_MHz": 13.2}, "C": {"Vzz_1e21_V_per_m2": -0.12, "asymmetry": 0.35}}}, "ground_state": {"method": "r²SCAN", "program": "our DFT code", "energy_above_hull_meV_per_atom": 56, "magnetic_order": "none"}, "notes_on_the_results": {"notes": ["By Löwdin's projections, Nb1's d orbitals hold 4.20 electrons, and dxy + dx²−y² − (dxz + dyz)/2 − dz² is +0.05, with z along the axis of Vzz; Nb2's d orbitals hold 4.20 electrons, and dxy + dx²−y² − (dxz + dyz)/2 − dz² is +0.02, with z along the axis of Vzz. These counts move charge from anions to cations, so they compare only between sites with like neighbours, and to about 0.03 electron. A positive imbalance makes Vzz more positive, but uneven p orbitals, which aren't counted, often outweigh it.", "At Ni and C, a coarser mesh of k-points may change the gradient by up to a quarter, or by 0.04 × 10²¹ V/m² where it is small."]}, "run_times": {"this_property": ["Our DFT code, r²SCAN single point with electric field gradients, 2 runs (10 atoms): 20 s (1,280 k-points) and 27 s (3,024 k-points) on 16 vCPUs (AMD EPYC).", "Our DFT code, r²SCAN single point (10 atoms, 600 k-points): 41 s on 4 vCPUs (AMD EPYC).", "Together these used 15 vCPU-minutes."]}}